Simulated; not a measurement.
{"formula": "RuNbO4", "space_group": "I4_1md", "property": "Raman spectrum", "method": {"name": "harmonic modes at Γ, from force constants by displacements in r²SCAN", "program": "The DFT code, with our own scripts for the modes and their symmetries", "known_error": "In our tests on 8 metals, half of 23 measured Raman lines were met within 2.1%, but three were 13 to 15% off."}, "notes": ["Only a few kinds of bond are examined in naming a mode's motion, so it may also stretch others.", "The lines' areas aren't calculated.", "Scattering by magnons is left out.", "The k-points can move a metal's low modes far: in our tests a denser mesh raised one by half in one metal, and made a large imaginary one real in another.", "The remaining notes are on the crystal's structure and ground state.", "Without a U, r²SCAN can turn an insulating oxide or halide with moments into a metal.", "r²SCAN can give a metal moments that are too large, or that the real one lacks, and can choose the wrong order."], "caution": "Some of these results are doubtful; see the notes after them.", "structure": {"cell": {"a": 6.793, "c": 5.811}, "sites": [["Ru", "4a", 0, 0, 0], ["Nb", "4a", 0, 0, 0.4724], ["O", "8b", 0, 0.2008, 0.7389], ["O", "8b", 0, 0.2126, 0.2523]], "relaxed_in": "r²SCAN", "starting_structure": "a calculated one from the Alexandria database"}, "values": {"lines_allowed_by_symmetry": 22, "strongest_line_cm-1": null, "strongest_line_percent_of_area": null, "strongest_line_efficiency_1e-9_per_cm_per_sr": null, "total_efficiency_1e-9_per_cm_per_sr": null, "lines": [{"frequency_cm-1": 126, "symmetry": "B2", "kinetic_energy_and_motion": "O 100%"}, {"frequency_cm-1": 128, "symmetry": "E", "kinetic_energy_and_motion": "Nb 50%, Ru 32%, O 19%"}, {"frequency_cm-1": 179, "symmetry": "B1", "kinetic_energy_and_motion": "Nb 64%, Ru 30%"}, {"frequency_cm-1": 190, "symmetry": "E", "kinetic_energy_and_motion": "Nb 48%, O 32%, Ru 19%"}, {"frequency_cm-1": 226, "symmetry": "B1", "kinetic_energy_and_motion": "Ru 60%, Nb 29%"}, {"frequency_cm-1": 253, "symmetry": "E", "kinetic_energy_and_motion": "O 63%, Ru 26%"}, {"frequency_cm-1": 271, "symmetry": "A1", "kinetic_energy_and_motion": "Nb 51%, Ru 41%"}, {"frequency_cm-1": 299, "symmetry": "B2", "kinetic_energy_and_motion": "O 100%"}, {"frequency_cm-1": 320, "symmetry": "E", "kinetic_energy_and_motion": "O 38%, Ru 38%, Nb 24%"}, {"frequency_cm-1": 336, "symmetry": "E", "kinetic_energy_and_motion": "O 46%, Ru 31%, Nb 24%"}, {"frequency_cm-1": 351, "symmetry": "A1", "kinetic_energy_and_motion": "O 89%; stretches Nb–O"}, {"frequency_cm-1": 463, "symmetry": "E", "kinetic_energy_and_motion": "O 96%; stretches Nb–O"}, {"frequency_cm-1": 477, "symmetry": "B1", "kinetic_energy_and_motion": "O 92%; stretches Ru–O"}, {"frequency_cm-1": 484, "symmetry": "E", "kinetic_energy_and_motion": "O 97%; stretches Ru–O"}, {"frequency_cm-1": 494, "symmetry": "E", "kinetic_energy_and_motion": "O 94%; stretches Nb–O and Ru–O"}, {"frequency_cm-1": 520, "symmetry": "A1", "kinetic_energy_and_motion": "O 82%, Ru 17%; stretches Ru–O"}, {"frequency_cm-1": 548, "symmetry": "B1", "kinetic_energy_and_motion": "O 97%; stretches Ru–O"}, {"frequency_cm-1": 589, "symmetry": "A1", "kinetic_energy_and_motion": "O 99%; stretches Ru–O"}, {"frequency_cm-1": 661, "symmetry": "B1", "kinetic_energy_and_motion": "O 96%; stretches Nb–O"}, {"frequency_cm-1": 713, "symmetry": "E", "kinetic_energy_and_motion": "O 91%; stretches Ru–O and Nb–O"}, {"frequency_cm-1": 773, "symmetry": "B1", "kinetic_energy_and_motion": "O 99%; stretches Nb–O and Ru–O"}, {"frequency_cm-1": 798, "symmetry": "A1", "kinetic_energy_and_motion": "O 97%; stretches Ru–O and Nb–O"}], "optical_modes_by_where_symmetry_allows_them": {"Raman": "6B1 + 2B2", "Raman and infrared": "5A1 + 9E", "neither Raman nor infrared": "2A2"}}, "ground_state": {"method": "r²SCAN", "program": "dft", "energy_above_hull_meV_per_atom": 18, "magnetic_order": "ferromagnetic"}, "notes_on_the_results": {"notes": ["In r²SCAN the crystal has no gap, so any laser would be in resonance.", "A separate calculation of its harmonic spectrum, by frozen waves, found no imaginary mode at its own wavevectors.", "The remaining notes are on the crystal's structure and ground state.", "The ground state leaves out spin–orbit coupling, which is strong on Ru, and can change or remove the moments, and with them the order and any gap."]}, "run_times": {"this_property": ["r²SCAN finite-difference Γ-point phonons with their ground state (12 atoms, 9×9×9 k-mesh, spin-polarised): 15 min on 16 vCPUs (Intel Xeon)."]}}